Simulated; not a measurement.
{"formula": "TaTl3Po4", "space_group": "I-43m", "property": "refractive index and optical absorption", "method": {"name": "r²SCAN with spin–orbit coupling, by independent particles, with the shift that would give HSE06's gap without the coupling, and without excitons, local fields or phonons", "program": "dft", "known_error": "In our tests it missed 15 measured gaps of compounds of Tl, Pb or Bi by 0.4 eV on average, mostly too low, and eight refractive indices were 4% too high."}, "notes": ["Each transition is smeared by 0.1 eV, which limits how well an onset is placed.", "The remaining notes are on the crystal's structure and ground state.", "One compound that might be among its lowest competing phases, Ta₂₁Po₁₃ (structure by analogy, space group P6mm, with 136 atoms in its primitive cell), went uncalculated, so the energy above the hull may be too low.", "Nearly all the compounds of Po from which the hull is built are copies of like elements' compounds, so a missing competing phase is likelier than usual.", "The ground state's two gaps alone don't show whether spin–orbit coupling has inverted the bands.", "Without spin–orbit coupling, the gap in r²SCAN+rVV10 of a compound of Pb, Bi or Po can be far wider than the real one, as it is in PbTe and Bi₂Te₃.", "With spin–orbit coupling a gap in r²SCAN+rVV10 is usually too narrow, unless the bands are inverted, so it needn't be nearer the real one than the gap without."], "caution": "Some of these results are doubtful; see the notes after them.", "structure": {"cell": {"a": 8.407}, "sites": [["Ta", "2a", 0, 0, 0], ["Tl", "6b", 0, 0.5, 0.5], ["Po", "8c", 0.185, 0.185, 0.185]], "relaxed_in": "r²SCAN+rVV10", "starting_structure": "a guess, made by putting other elements into another crystal's structure, with its cell estimated from like compounds, by learned potentials and a fit to DFT's volumes"}, "values": {"refractive_index_at_long_wavelengths": 3.64, "electronic_permittivity": 13.3, "refractive_index_at_589_nm": 4.05, "abbe_number": null, "onset_of_direct_absorption_at_1_per_μm_eV": 1.11, "onset_above_band_gap_eV": 0.16, "onset_of_direct_absorption_at_10_per_μm_eV": 1.42, "direct_absorption_at_589_nm_per_μm": 41, "efficiency_of_an_ideal_solar_cell_0.5_μm_thick_by_direct_absorption_percent": 26.5}, "ground_state": {"method": "r²SCAN+rVV10", "program": "dft", "energy_above_hull_meV_per_atom": 41, "magnetic_order": "none"}, "notes_on_the_results": {"notes": ["Every transition is moved up by 0.21 eV, which without the coupling would make the least direct gap 1.68 eV, as in HSE06. The coupling narrows r²SCAN's least direct gap by 0.59 eV, to 0.89 eV, which the shift makes 1.09 eV. It narrows r²SCAN's band gap by 0.60 eV, and the same change turns the 1.55 eV in HSE06 into 0.95 eV.", "Up to 8 eV, the mean ε₂, smoothed by 0.1 eV, has a peak of 15 at 2.1 eV.", "Light of 589 nm lies above the direct gap, so the index there is the real part of a complex one, which we haven't tested and which can change fast with the wavelength. The index doesn't rise from 656 nm to 486, where it is 4.28 and 3.57, so it has no Abbe number.", "Sunlight (AM1.5G) offers 50.7 mA/cm² above the band gap of 0.95 eV, of which a film 500 nm thick on a mirror, with no reflection at its front, absorbs 43.4 by direct transitions. With only the radiative loss of a perfect absorber with that gap, a film's efficiency would be 26.5%.", "Without the coupling, by the same functional and shift, absorption would reach 1 per μm at 1.82 eV, which is 0.27 eV above its band gap of 1.55 eV; at 589 nm the absorption would be 17 per μm and the index 4.72; a film's efficiency would be 22.6%."]}, "run_times": {"this_property": ["r²SCAN single point, 2 runs (8 atoms): 7 s (32 k-points) and 11 s (5×5×5 k-mesh) on 4 vCPUs (Intel Xeon).", "r²SCAN single point with band energies, 2 runs (8 atoms, 32 k-points): 10 s (bands at 7 k-points) and 19 s (bands at 21 k-points) on 4 vCPUs (Intel Xeon).", "HSE06 single point (8 atoms, 4×4×4 k-mesh): 41 s on 16 vCPUs (Intel Xeon).", "r²SCAN+SOC single point with band energies (8 atoms, 32 k-points, with a search for the band edges over many further k-points): 3.7 min on 16 vCPUs (Intel Xeon).", "r²SCAN+SOC single point with independent-particle optics (8 atoms, 5×5×5 k-mesh, 25×25×25 k-mesh for the optics, 112 empty bands): 48 min on 32 vCPUs (Intel Xeon).", "r²SCAN single point with independent-particle optics (8 atoms, 5×5×5 k-mesh, 25×25×25 k-mesh for the optics, 56 empty bands): 9.3 min on 16 vCPUs (Intel Xeon).", "r²SCAN single point with independent-particle optics (8 atoms, 4×4×4 k-mesh, 56 empty bands, k·p interpolation between the k-points): 86 s on 4 vCPUs (Intel Xeon).", "Together these used 30 vCPU-hours."]}}